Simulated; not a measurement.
{"formula": "CaHf(PO4)2", "space_group": "C2/m", "property": "orbital make-up of the electronic states", "method": {"name": "r²SCAN, with Löwdin's projections of the states", "program": "our DFT code", "known_error": "In our tests on 61 crystals, our DFT code and VASP agreed within 0.05 eV on a centre and 1 point on a share nine times in ten, but another choice of orbitals often changes a share by 10 to 60% of itself, and typically moves a centre by 0.1 eV, or by 0.3 for an early metal's d and 0.7 for a metal's p."}, "notes": ["Our DFT code projects the states on free atoms' orbitals, made orthogonal by Löwdin's method, and our own script averages over energy, so counts and shares are approximate.", "A shell's centre is the mean energy of the middle 80% of its filled states, over all its element's atoms, and its marks are the means around their 10% and 90% points. Its count includes its share of the bonds, so a formally empty shell has one too.", "What a shell has below the lowest energy that is counted, as in the 2s bands of N, O and F, is left out, so its count can be short.", "Energies are from the valence-band top, and states are counted down to −12 eV. A shell may have gaps between its marks, so its centre is a mean and needn't be a level. Weight in a distant band can pull a mark far out, and the centre too.", "The shares of the highest filled and the lowest empty state are means over any states that are degenerate with them. Those within 0.3 eV can differ, since a flatter band nearby can outweigh that state.", "The rest of the states lies in shells that aren't named, such as most elements' outer s, or in no orbital, as between the atoms. Most metals' empty p shells aren't projected on, so their neighbours' counts and shares take in part of that weight.", "The empty d shell of Ca is projected on for the shares, and not for the counts.", "The d shell of Ca is wide enough to take in part of the neighbours' states, so its weight in the filled states can be too high.", "These states are calculated without spin–orbit coupling, which would split Hf 5d.", "The remaining notes are on the crystal's structure and ground state.", "The gap in r²SCAN is typically 20 to 30% too narrow, by our tests."], "caution": "The crystal's structure or ground state is in some doubt; see the notes after the results.", "structure": {"cell": {"a": 8.19, "b": 5.335, "c": 7.172, "beta": 89.69}, "sites": [["Ca", "2a", 0, 0, 0], ["Hf", "2c", 0, 0, 0.5], ["P", "4i", 0.3575, 0, 0.2641], ["O", "4i", 0.2396, 0, 0.4313], ["O", "4i", 0.2763, 0, 0.0777], ["O", "8j", 0.033, 0.2621, 0.7147]], "relaxed_in": "r²SCAN", "starting_structure": "a calculated one, made by putting other elements into a structure from the Materials Project or the Crystallography Open Database and relaxing it with the learned potential PET-OMat"}, "values": {"filled_shells": {"Hf 5d": {"electrons_per_atom": 1.7, "centre_eV": -4.29, "lower_mark_eV": -7.5, "upper_mark_eV": -1.4}, "P 3p": {"electrons_per_atom": 1.0, "centre_eV": -5.07, "lower_mark_eV": -6.4, "upper_mark_eV": -2.4}, "O 2p": {"electrons_per_atom": 5.0, "centre_eV": -2.83, "lower_mark_eV": -6.3, "upper_mark_eV": -0.6}}, "shares_within_0.3_eV_of_the_valence_band_top_percent": {"O 2p": 96, "P 3p": 1, "Hf 5d": 1, "the rest": 2}, "shares_within_0.3_eV_of_the_conduction_band_bottom_percent": {"Hf 5d": 75, "O 2p": 7, "Ca 3d": 6, "P 3p": 2, "the rest": 10}, "shares_of_the_highest_filled_state_percent": {"O 2p": 96, "P 3p": 1, "Hf 5d": 1, "Ca 3d": 1, "the rest": 2}, "shares_of_the_lowest_empty_state_percent": {"Hf 5d": 73, "Ca 3d": 9, "O 2p": 6, "P 3p": 1, "the rest": 11}}, "ground_state": {"method": "r²SCAN", "program": "our DFT code", "energy_above_hull_meV_per_atom": 35, "magnetic_order": "none"}, "notes_on_the_results": {"notes": ["The remaining notes are on the crystal's structure and ground state.", "The crystal lies 35 meV per atom above another structure of this formula, one built by analogy with a form of CaZrP₂O₈, in space group Pnma."]}, "run_times": {"this_property": ["Our DFT code, r²SCAN single point with density of states, 2 runs (12 atoms, 144 k-points, 1,352-point k-mesh for the density of states): 14 to 22 s each on 16 vCPUs (AMD EPYC).", "Of these, the runs added for the analysis of the shells (methods run: r²SCAN) used 3.7 vCPU-minutes.", "Of these, the runs added for the analysis of the band edges (methods run: r²SCAN) used 5.9 vCPU-minutes.", "A calculation may also rest on runs that weren't added for it."]}}